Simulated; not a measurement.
{"formula": "Ag2PbSeS", "space_group": "I4cm", "property": "refractive index and optical absorption", "method": {"name": "r²SCAN+rVV10 by independent particles, moved to HSE06's gap, without excitons, local fields, phonons or spin–orbit coupling", "program": "dft", "known_error": "In our test on PbTe, whose gap spin–orbit coupling nearly closes, this method falsely made it a solar cell of 28% efficiency."}, "notes": ["If p, d or f levels of Pb form a band edge, spin–orbit coupling mixes them, which can brighten a weak or forbidden transition, though not one that parity forbids, and can shrink the spread between polarisations.", "The onsets share the error of HSE06's gap. In our tests on 56 compounds of Tl, Pb or Bi, HSE06 without spin–orbit coupling missed the measured gap by 0.5 eV on average, and was usually too wide.", "Coordinates of k are in the reciprocal axes of the conventional cell.", "The remaining notes are on the crystal's structure and ground state.", "The ground state's two gaps alone don't show whether spin–orbit coupling has inverted the bands.", "r²SCAN+rVV10 puts Cu's and Ag's filled d levels too high, so such a compound's gap is typically 0.6 to 1.1 eV too narrow, and can close.", "With spin–orbit coupling a gap in r²SCAN+rVV10 is usually too narrow, unless the bands are inverted, so it needn't be nearer the real one than the gap without."], "caution": "Some of these results are doubtful; see the notes after them.", "values": {"refractive_index_at_long_wavelengths": 3.35, "electronic_permittivity": 11.2, "refractive_index_at_589_nm": 4.35, "refractive_index_at_589_nm_by_polarisation": {"across c": 4.6, "along c": 3.82}, "birefringence_at_long_wavelengths": 0.43, "birefringence_at_589_nm": 0.787, "abbe_number": null, "onset_of_direct_absorption_at_1_per_μm_eV": 1.33, "onset_above_band_gap_eV": 0.34, "onset_of_direct_absorption_at_10_per_μm_eV": 1.96, "direct_absorption_at_589_nm_per_μm": 16, "efficiency_of_an_ideal_solar_cell_0.5_μm_thick_by_direct_absorption_percent": 22.2}, "structure": {"cell": {"a": 6.151, "c": 12.676}, "sites": [["Ag", "8c", 0.1657, 0.6657, 0], ["Pb", "4a", 0, 0, 0.2048], ["Se", "4b", 0.5, 0, 0.1814], ["S", "4a", 0, 0, 0.4173]], "relaxed_in": "r²SCAN+rVV10", "starting_structure": "a calculated one from the Alexandria database"}, "ground_state": {"method": "r²SCAN+rVV10", "program": "dft", "energy_above_hull_meV_per_atom": 54, "magnetic_order": "none"}, "notes_on_the_results": {"notes": ["Spin–orbit coupling takes much of HSE06's gap, so this spectrum, which lacks it, may be far from the real one.", "Every transition is moved up by 0.22 eV, which makes the least direct gap 0.99 eV, as in HSE06. That is also its band gap.", "The transition across r²SCAN+rVV10's least direct gap, at the zone-boundary point k = (0.5, 0.5, 0), is weak: its Kane energy 2|p|²/m is 0.03 eV, as a mean over polarisations (0.04 across c and 0.00 along c). The first transition at that point whose mean Kane energy is 1 eV or more lies 0.34 eV higher.", "Direct absorption that is under 1 per μm, but can still matter in a thick piece, begins at the least direct gap of 0.99 eV.", "Some polarisation reaches 1 per μm at 1.32 eV, and at 1.78 eV all of them do, a spread of 0.47 eV. By axis, it is first reached at 1.32 eV across c and 1.78 eV along c.", "Up to 8 eV, the mean ε₂, smoothed by 0.1 eV, has peaks of 18 at 3.0 eV and 7.2 at 5.9 eV.", "Light of 589 nm lies above the direct gap, so the index there is the real part of a complex one, which we haven't tested and which can change fast with the wavelength. The mean index doesn't rise from 656 nm to 486, where it is 4.12 and 4.06, so it has no Abbe number.", "Sunlight (AM1.5G) offers 48.9 mA/cm² above the band gap of 0.99 eV, of which a film 500 nm thick on a mirror, with no reflection at its front, absorbs 35.0. With only the radiative loss of a perfect absorber with that gap, a film's efficiency would be 22.2%.", "Spin–orbit coupling, which is left out, narrows the least direct gap by 0.53 eV, and may move the onsets by as much. A solar cell's efficiency could be far from this one.", "Spin–orbit coupling may invert these bands, which would make this spectrum's edge false."]}, "run_times": {"this_property": ["HSE06 single point with band energies (10 atoms, 75 k-points, bands at 4 k-points): 31 s on 16 vCPUs (Intel Xeon).", "HSE06 single point (10 atoms, 75 k-points): 26 s on 16 vCPUs (Intel Xeon).", "r²SCAN+rVV10 single point with independent-particle optics (10 atoms, 147 k-points, 119 bands, k·p interpolation between the k-points): 63 s on 4 vCPUs (Intel Xeon).", "r²SCAN+rVV10 single point with independent-particle optics (10 atoms, 147 k-points, 1 k-point for the optics, 16 empty bands): 37 s on 4 vCPUs (Intel Xeon).", "Together these used 22 vCPU-minutes."]}}